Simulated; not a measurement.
{"formula": "ZrGe2", "space_group": "Cmcm", "property": "phonon spectrum", "method": {"name": "harmonic phonons by finite displacements in r²SCAN", "program": "The DFT code for the forces and phonopy 4.13 for the interpolation, with our own scripts for the force constants and sums", "known_error": "In our tests on crystals that r²SCAN makes metals without moments, the entropy at 298 K was typically 2% from the measured one and at worst 13% too low (13 crystals), the highest optical frequency at Γ, without any longitudinal shift, typically 4% and at worst 14% (14), and the zone's boundary wasn't tested."}, "notes": ["The force constants are from frozen waves at 6 distinct wavevectors, on a superlattice that is at least 7 Å across.", "The electrons are smeared by 0.15 eV, which weakens any anomaly that comes from the Fermi surface.", "On a superlattice under 10 Å across the displacements may be off by 5% or more, since it has few of the long waves on which they rest.", "The sums over the modes are given whether or not the crystal survives to each temperature, and leave out anharmonicity, thermal expansion and the electrons' part.", "The k-points can move a metal's low modes far: in our tests a denser mesh raised one by half in one metal, and made a large imaginary one real in another.", "An instability that the Fermi surface causes between the calculated wavevectors could be missed, as could a weak one to a uniform strain.", "The Debye temperature is that of a Debye spectrum with the same mean frequency, and can lie far from the usual one, which rests on the sound waves.", "The dispersion's lines are in the reciprocal axes of the conventional cell, and run from Γ up to the wave that doubles the primitive cell. A point with * is interpolated, which is least sure for the lowest branches, and can make a real mode imaginary. On a superlattice under 10 Å across, a low mode with * can be off by half or more, as one was in our test of HfVGe.", "Wavevectors q are in the reciprocal axes of the conventional cell."], "values": {"has_imaginary_modes": false, "highest_frequency_cm-1": 254, "optical_frequencies_at_gamma_cm-1": [99, 107, 109, 110, 137, 166, 168, 173, 181, 190, 215, 225, 227, 232, 253], "frequencies_at_zone_boundary_cm-1": {"q = (1, 0, 0)": [61, 63, 71, 72, 99, 102, 113, 120, 165, 167, 172, 177, 187, 225, 226, 228, 234, 252], "q = (1/2, 1/2, 0)": [78, 122, 131, 146, 148, 169, 173, 178, 185, 186, 187, 192, 193, 201, 206, 207, 213, 227], "q = (1/2, 1/2, 1/2)": [100, 100, 112, 112, 131, 131, 154, 154, 164, 164, 173, 173, 214, 214, 237, 237, 252, 252], "q = (1, 0, 1/2)": [110, 110, 126, 126, 150, 150, 169, 169, 180, 180, 193, 193, 200, 200, 210, 210, 241, 241], "q = (0, 0, 1/2)": [111, 111, 134, 134, 148, 148, 176, 176, 180, 180, 193, 193, 194, 194, 209, 209, 241, 241]}, "dispersion_cm-1": {"(ζ, 0, 0)": {"ζ = 0": [0, 0, 0, 99, 107, 109, 110, 137, 166, 168, 173, 181, 190, 215, 225, 227, 232, 253], "ζ = 1/4*": [66, 85, 111, 113, 135, 138, 139, 154, 160, 177, 181, 184, 190, 212, 213, 222, 230, 243], "ζ = 1/2*": [78, 119, 134, 146, 148, 169, 173, 179, 185, 186, 186, 188, 196, 201, 206, 208, 213, 227], "ζ = 3/4*": [82, 83, 101, 110, 134, 145, 148, 152, 164, 173, 176, 182, 187, 213, 216, 225, 230, 244], "ζ = 1": [61, 63, 71, 72, 99, 102, 113, 120, 165, 167, 172, 177, 187, 225, 226, 228, 234, 252]}, "(0, ζ, 0)": {"ζ = 0": [0, 0, 0, 99, 107, 109, 110, 137, 166, 168, 173, 181, 190, 215, 225, 227, 232, 253], "ζ = 1/4*": [18, 18, 28, 96, 102, 109, 114, 135, 166, 167, 173, 180, 189, 217, 226, 227, 232, 253], "ζ = 1/2*": [35, 35, 55, 89, 93, 111, 118, 129, 166, 166, 173, 179, 187, 221, 227, 227, 233, 252], "ζ = 3/4*": [51, 51, 79, 79, 82, 112, 118, 120, 165, 167, 172, 178, 187, 224, 226, 227, 234, 252], "ζ = 1": [61, 63, 71, 72, 99, 102, 113, 120, 165, 167, 172, 177, 187, 225, 226, 228, 234, 252]}, "(0, 0, ζ)": {"ζ = 0": [0, 0, 0, 99, 107, 109, 110, 137, 166, 168, 173, 181, 190, 215, 225, 227, 232, 253], "ζ = 1/8*": [36, 42, 65, 108, 110, 117, 119, 147, 166, 169, 177, 178, 187, 214, 222, 229, 231, 253], "ζ = 1/4*": [68, 83, 107, 121, 133, 137, 139, 164, 165, 170, 171, 185, 189, 211, 212, 222, 237, 252], "ζ = 3/8*": [93, 116, 119, 131, 148, 158, 162, 166, 169, 173, 184, 194, 199, 200, 208, 209, 240, 248], "ζ = 1/2": [111, 111, 134, 134, 148, 148, 176, 176, 180, 180, 193, 193, 194, 194, 209, 209, 241, 241]}}, "density_of_states": {"bin_width_cm-1": 20, "percent_of_modes": [0, 0, 1, 2, 5, 10, 12, 12, 17, 13, 14, 8, 7]}, "mean_frequency_cm-1": 169, "mean_frequency_by_element_cm-1": {"Zr": 174, "Ge": 166}, "debye_temperature_of_the_mean_frequency_K": 324, "widest_gap_cm-1": 0, "zero_point_energy_meV_per_atom": 31.4, "vibrational_free_energy_meV_per_atom": {"50 K": 31, "100 K": 28, "200 K": 11, "298 K": -17, "600 K": -147, "1000 K": -377}, "vibrational_entropy_J_per_K_mol_atoms": {"50 K": 2.1, "100 K": 9.5, "200 K": 22.9, "298 K": 32.0, "600 K": 48.9, "1000 K": 61.5}, "isochoric_heat_capacity_J_per_K_mol_atoms": {"50 K": 5.8, "100 K": 15.6, "200 K": 21.9, "298 K": 23.5, "600 K": 24.6, "1000 K": 24.8}, "isochoric_specific_heat_at_298_K_J_per_g_K": 0.298, "mean_on_site_force_constant_N_per_m": {"Zr": 174, "Ge": 128}, "rms_displacement_along_one_axis_at_298_K_Å": {"Zr": 0.063, "Ge": 0.073}, "rms_displacement_along_one_axis_at_0_K_Å": {"Zr": 0.034, "Ge": 0.039}, "rms_displacement_by_axis_at_298_K_Å": {"Zr": {"a": 0.062, "b": 0.064, "c": 0.062}, "Ge": {"a": 0.071, "b": 0.08, "c": 0.068}}}, "structure": {"cell": {"a": 3.815, "b": 15.235, "c": 3.77}, "sites": [["Zr", "4c", 0, 0.1062, 0.25], ["Ge", "4c", 0, 0.4425, 0.25], ["Ge", "4c", 0, 0.7496, 0.25]], "relaxed_in": "r²SCAN", "starting_structure": "a measured one from the Crystallography Open Database"}, "ground_state": {"method": "r²SCAN", "program": "dft", "energy_above_hull_meV_per_atom": 0, "magnetic_order": "none"}, "notes_on_the_results": {"notes": ["The zone's boundary is listed only where a wave doubles the cell. The softest mode there has 73% of its kinetic energy on Ge and 27% on Zr, and moves the atoms mostly along a. Ge moves furthest.", "The spectrum has no gap wider than 6 cm⁻¹."]}, "run_times": {"this_property": ["r²SCAN single point (6 atoms, 800 k-points): 21 s on 4 vCPUs (AMD EPYC).", "r²SCAN single point, 26 runs: from 13 s (6 atoms, 800 k-points) to 73 s (12 atoms, 400 k-points) on 16 vCPUs, summing to 15 min.", "phonopy, phonon spectrum and thermal properties from given force constants (6 atoms): 2 s on 4 vCPUs (Intel Xeon).", "phonopy, phonon density of states from given force constants (6 atoms): 2 s on 4 vCPUs (Intel Xeon).", "phonopy, phonon dispersion from given force constants (6 atoms): 1 s on 4 vCPUs (Intel Xeon).", "Together these used 4.0 vCPU-hours."]}}